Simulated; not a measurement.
{"fragment": "Ir(CH2CHCH2)2(CH2CHCH)", "formula": "IrC9H14", "face": "Ir(211)", "about": "Part of a network of reactions for the thermal atomic layer deposition of Ir on itself. The slab was cut from the crystal at rev-vdW-DF2's lattice (a = 3.859 Å), and is 8.5 Å thick, with its lowest 50% of atoms held. It has (111) terraces three atoms wide, between (100) steps. In rev-vdW-DF2's tests of this slab with Cl, CO and an adatom, a finer k-mesh than the energies' moved an energy of adsorption by up to 0.008 eV (0.4%), a wider cell (where the site was the same) by 0.009 eV (0.5%), and more held layers by 0.02 eV (1.2%), where the percentages are of those energies' mean size.", "method": "Plane-wave PAW DFT. rev-vdW-DF2 made the structures and vibrations, from starts that learned potentials proposed, and r²SCAN+rVV10, optB88-vdW and RPBE are single points on those structures. optB88-vdW is close kin to rev-vdW-DF2, so their agreement shows little, and RPBE has no dispersion, so it binds large fragments too weakly. A star marks what is adsorbed. Each fragment is alone in its cell on a clean face, where a film that grows is crowded and rough. Energies are electronic, with no zero-point energy unless they say so. The slab is Ir120, with its lowest 60 atoms held, in a cell of 1.82 nm² by 25 Å, with a dipole correction. Its k-mesh is 2×2 shifted for structures and 2×2 shifted for energies, which are extrapolated from a Gaussian smearing of 0.2 eV. Each energy had a search for lower electronic states. rev-vdW-DF2's also tested for a magnet, and the other methods have spin only where it found one. Free molecules and solids were relaxed in rev-vdW-DF2 too, in cells and meshes of their own, and each method has one cutoff for them and the slab. Atoms count as bonded within 1.22 times the sum of their covalent radii plus 0.1 Å, and hollows of different stacking aren't told apart. Wavenumbers are with the slab held still, so by the reduced mass the stretch of a bond to one of its atoms is too low, by up to about half where that atom is much the lighter.", "search": "The learned potential PET-MAD relaxed 112 starts, which were made by docking it at random sites. It then tried 96 changes to the lowest. Another learned potential relaxed 144 more starts. DFT relaxed 5 of the proposed structures. Its state came from none of those searches' starts, but from a second search or a saddle's descent.", "known_errors": ["Against 9 binding energies of H, O and small molecules on Ru, Rh and Ir, derived from measurements, the mean absolute error was 0.33 eV (29% of the mean size) in rev-vdW-DF2, 0.49 (43%) in r²SCAN+rVV10, 0.33 (29%) in optB88-vdW and 0.29 (25%) in RPBE. In rev-vdW-DF2, all of them were too strong. RPBE's error is mostly that of NH₃ and two alkanes, which it binds too weakly or not at all. In rev-vdW-DF2, 7 differences between them of over 0.2 eV (0.61 on average) were 25% off, and 100% had the right sign. So rev-vdW-DF2 missed our pass mark (0.2 eV and 25%, with differences under 50% off and 85% right in sign). Trends between faces are barely tested. No measured case had a halogen, a precursor or a large ligand, or was on Mo or a compound.", "In all 26 whole reactions that were checked against tabulated enthalpies (of metal halides, carbonyls and RuO₄), all four methods put the way from the gaseous precursor to the film too far uphill, by a mean 1.6 to 1.9 eV a molecule (47% to 57% of the mean size). Their spread doesn't show this error, and how it's shared among the steps is unknown.", "A random 75 early fragments were searched again, about three times as hard and from another seed. In rev-vdW-DF2 that found a state over 0.1 eV lower (3% of a mean formation energy) in 6 of them, by at most 0.8 eV. The larger ones among them had had about 50 to 65 starts on PET-MAD, where later ones have 112."], "first_starts_that_became_something_else_on_PET-MAD": {"Ir(CH2CHCH2)(CH2CHCH)2* + H*": 2, "Ir(CH2CHCH2)2(CH2CHC)* + H*": 2, "Ir(CH2CHCH2)2(CHCHCH)* + H*": 2, "Ir(CH2CHCH2)(CH2CHCH)* + CH2CHCH2*": 2, "others": 6}, "formation_energy_eV": {"reaction": "Ir(solid) + 9 CH4(g) → Ir(CH2CHCH2)2(CH2CHCH)* + 11 H2(g)", "rev-vdW-DF2": 5.2, "r²SCAN+rVV10": 5.61, "optB88-vdW": 5.32, "RPBE": 8.91, "range": "3.71 eV, 59% of their mean size (0.41 eV without RPBE)", "signs": "agree"}, "in_rev-vdW-DF2": {"bonded": "Ir to 5 Ir; C to 1 Ir (×7)", "bonds_to_the_slab_Å": {"Ir1–Ir(s)": [2.64, 2.66, 2.73, 2.73, 2.83], "C5–Ir(s)": [2.2], "C7–Ir(s)": [2.1], "C10–Ir(s)": [2.12], "C13–Ir(s)": [2.17], "C18–Ir(s)": [2.12], "C20–Ir(s)": [2.25], "C22–Ir(s)": [2.13]}, "own_bonds_Å": {"Ir1–C2": 2.12, "C2–C5": 1.49, "C5–C7": 1.49, "C10–C13": 1.49, "Ir1–C15": 2.15, "C13–C15": 1.49, "Ir1–C18": 2.12, "C18–C20": 1.47, "C20–C22": 1.48}, "bader_charge_e": -0.36, "bader_charges_e": {"Ir1": 0.35, "C2": -0.09, "C5": -0.09, "C7": -0.13, "C10": -0.13, "C13": -0.09, "C15": -0.1, "C18": -0.22, "C20": -0.1, "C22": -0.11}, "work_function_eV": {"clean": 5.53, "with_it": 4.76}, "d_band_centre_of_the_bonded_atoms_when_clean_eV": -2.06, "largest_move_of_a_slab_atom_Å": 0.14, "wavenumbers_cm-1": "86 101 104 118 131 156 164 180 204 210 222 315 346 354 378 393 397 473 476 483 493 536 572 582 605 643 689 704 729 773 815 839 880 900 909 914 959 969 999 1013 1024 1037 1047 1063 1075 1085 1110 1159 1161 1197 1279 1281 1294 1371 1376 1385 1391 1407 2892 2905 2912 2917 2931 2935 2944 2947 2953 2959 2998 3004 3007 3037", "poses_and_their_eV_above_it_on_the_structures_mesh": [["Ir to 5 Ir; C to 1 Ir (×7)", 0.0], ["Ir to 5 Ir; C to 1 Ir (×7)", 0.16], ["Ir to 5 Ir; C to 2 Ir; H to 1 Ir; C to 1 Ir (×6)", 0.18], ["Ir to 5 Ir; C to 1 Ir (×6)", 0.28]], "structure_Å": "Ir1 0.00 0.00 0.89; C2 -0.43 1.69 2.09; H3 0.17 2.53 1.70; H4 -0.12 1.46 3.12; C5 -1.89 1.96 1.99; H6 -2.52 1.32 2.63; C7 -2.34 3.38 1.95; H8 -3.20 3.59 2.61; H9 -1.53 4.12 2.09; C10 -1.00 -3.65 1.99; H11 0.07 -3.80 2.15; H12 -1.59 -4.35 2.60; C13 -1.45 -2.24 2.14; H14 -2.48 -2.15 2.52; C15 -0.55 -1.16 2.62; H16 -1.06 -0.48 3.31; H17 0.38 -1.53 3.08; C18 2.01 0.28 1.50; H19 2.16 1.20 2.09; C20 3.02 -0.76 1.73; H21 3.71 -0.59 2.58; C22 2.62 -2.17 1.47; H23 1.57 -2.40 1.66; H24 3.27 -2.90 1.95; Ir(s) -0.29 1.46 -1.40; Ir(s) 0.27 -1.27 -1.43; Ir(s) 2.10 0.58 -0.60; Ir(s) -1.97 -1.72 0.09; Ir(s) -2.52 1.02 0.10; Ir(s) -3.14 3.64 0.03; Ir(s) -1.49 -4.36 0.06; Ir(s) 4.50 -0.36 0.08; Ir(s) 2.75 -2.21 -0.66"}, "doubts": ["Some of these results are doubtful; see the notes after them."], "notes_on_the_results": {"doubts": ["In DFT 1 of its 5 starts didn't stay whole, and the lowest of those became Ir(CH2CHCH2)2(CH2CHC)* + H*, so this minimum may be a high and short-lived one, whose energy is no guide to how strongly the face binds it."]}, "run_times": ["a search for a fragment's poses with the learned potential PET-MAD (144 atoms): 2,047 s on 16 vCPUs (AMD EPYC).", "relaxations with a learned potential, and not DFT (144 atoms): 54 s on one shared H100.", "rev-vdW-DF2 relaxation of a slab, 6 runs (120 to 144 atoms): 117 to 1,736 s each on 16 vCPUs (AMD EPYC, Intel Xeon).", "rev-vdW-DF2 single point on a slab, with a search for lower electronic states, 3 runs (120 to 144 atoms): 74 to 740 s each on 16 vCPUs (AMD EPYC, Intel Xeon).", "r²SCAN+rVV10 single point on a slab, with a search for lower electronic states, 2 runs (120 to 144 atoms): 294 to 738 s each on 16 vCPUs (AMD EPYC, Intel Xeon).", "optB88-vdW single point on a slab, with a search for lower electronic states, 2 runs (120 to 144 atoms): 106 to 182 s each on 16 vCPUs (AMD EPYC, Intel Xeon).", "RPBE single point on a slab, with a search for lower electronic states, 2 runs (120 to 144 atoms): 81 to 106 s each on 16 vCPUs (AMD EPYC).", "rev-vdW-DF2 force constants of an adsorbate by finite differences in the DFT code, 4 runs (144 atoms): 1,332 to 2,908 s each on 16 vCPUs (AMD EPYC, Intel Xeon)."]}